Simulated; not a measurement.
{"formula": "Sc2VB6", "space_group": "P6/mmm", "property": "magnetic ground state among collinear orders", "method": {"name": "r²SCAN", "program": "dft", "known_error": "On metals of V to Ni other than oxides and halides in our tests, it told rightly whether a magnet has a net moment or is an antiferromagnet in 82 of 96, made strong magnets' net moments 14% too large on average, and gave moments to 13 of 22 that have no magnetic order. Its competing phases and elements may have used one too. Put on one zero, their energies agreed within 0.13 meV per atom in nine of ten, but about one magnetic run in fifty ended in another state."}, "notes": ["The moments are spins alone, and a site's is that within a sphere whose radius is about 0.4 of its atom's shortest bond.", "Plain r²SCAN's moments in the antiferromagnetic metals that we tested were about right where the measured ones are large, but 1 to 2 μB too high where those are about 2 μB or less. Plain r²SCAN also gives moments, small or large, to many metals that have no magnetic order."], "caution": "Some of these results are doubtful; see the notes after them.", "values": {"magnetic_order": "antiferromagnetic", "kind_of_order_is_decided_in_this_method": true, "net_moment_μB_per_formula_unit": 0.0, "site_moments_μB": {"V": [0.85, -0.85]}, "list_of_orders": [{"order": "the ground state's order (spins opposed in all of the V–V pairs at 3.36 Å and none at 5.33 Å)", "energy_meV_per_magnetic_atom": -49}, {"order": "spins opposed in all of the V–V pairs at 3.36 Å and 2/3 at 5.33 Å (0.6 μB on V)", "energy_meV_per_magnetic_atom": -26}, {"order": "no moments", "energy_meV_per_magnetic_atom": 0}]}, "structure": {"cell": {"a": 5.326, "c": 3.382}, "sites": [["Sc", "2c", "1/3", "2/3", 0], ["V", "1a", 0, 0, 0], ["B", "6k", 0.3268, 0, 0.5]], "relaxed_in": "r²SCAN", "starting_structure": "a calculated one from the Alexandria database"}, "ground_state": {"method": "r²SCAN", "program": "dft", "energy_above_hull_meV_per_atom": 12}, "notes_on_the_results": {"notes": ["By their coarse meshes of k-points, the list's energies can be several meV off.", "Spins are opposed in all of the V–V pairs at 3.38 Å. The spins form alternating (001) layers, 3.4 Å apart. Only some starts reach its moments, and DFT often gives such a metal moments that the real one lacks, so this one's may not be real.", "This is the lowest state found from seven collinear starts. The list's distances and energies, per V, are from rougher runs with fewer k-points, on the structure relaxed from parallel spins. With the two compared states relaxed and with the full k-points, this state lies 47 meV per V below the state without moments."]}}